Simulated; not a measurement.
{"formula": "BaGe2Br6", "space_group": "C2/m", "property": "spin–orbit splittings at the band edges", "method": {"name": "r²SCAN with spin–orbit coupling", "program": "dft", "known_error": "In our tests on 11 semiconductors with no atom heavier than tellurium, r²SCAN's split-off energies were typically 5% under the measured ones (in Carrier and Wei, arXiv:cond-mat/0403409), while its gaps are usually too narrow, and its spin splittings have had only one test against measurement (Sakano et al., arXiv:1205.3005)."}, "notes": ["The bands, and so the gap, were made self-consistent with spin–orbit coupling, with no atom moved.", "The crystal has an inversion, which with time reversal keeps every level twofold, so no band's spins are split.", "Coordinates of k are in the reciprocal axes of the conventional cell.", "The remaining notes are on the crystal's structure and ground state.", "The gap of a halide in r²SCAN+rVV10 is typically 25 to 35% too narrow, by our tests."], "values": {"r²SCAN_gap_without_the_coupling_eV": 2.26, "r²SCAN_gap_with_the_coupling_eV": 2.23, "valence_top_at": "near k = (0.01, 0.51, −0.5)", "conduction_bottom_at": "near k = (0, 0.5, 0)", "valence_spin_splitting_meV": 0, "valence_spin_splitting_coefficient_α_eV_Å": 0, "conduction_spin_splitting_meV": 0, "conduction_spin_splitting_coefficient_α_eV_Å": 0}, "structure": {"cell": {"a": 12.714, "b": 5.544, "c": 10.123, "beta": 122.12}, "sites": [["Ba", "2a", 0, 0, 0], ["Ge", "4i", 0.2018, 0, 0.6749], ["Br", "4i", 0.01, 0, 0.6835], ["Br", "4i", 0.2807, 0, 0.3304], ["Br", "4i", 0.3435, 0, 0.9761]], "relaxed_in": "r²SCAN+rVV10", "starting_structure": "a calculated one from the Alexandria database"}, "ground_state": {"method": "r²SCAN+rVV10", "program": "dft", "energy_above_hull_meV_per_atom": 46, "magnetic_order": "none"}, "notes_on_the_results": {"notes": ["Without the coupling, neither edge is a threefold level that lies clear of the other bands, so no split-off energy is given."]}, "run_times": {"this_property": ["r²SCAN single point, 2 runs (9 atoms): 5 s (30 k-points) and 14 s (160 k-points) on 4 vCPUs (Intel Xeon).", "r²SCAN single point with band energies (9 atoms, 30 k-points, bands at 78 k-points): 6 s on 16 vCPUs (Intel Xeon).", "r²SCAN single point with band energies, 2 runs (9 atoms, 30 k-points): 6 s (bands at 38 k-points) and 18 s (bands at 15 k-points) on 4 vCPUs.", "r²SCAN+SOC single point with band energies (9 atoms, 30 k-points, with a search for the band edges over many further k-points): 8 s on 16 vCPUs (AMD EPYC).", "Together these used 6.6 vCPU-minutes."]}}